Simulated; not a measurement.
{"formula": "KErTe2", "space_group": "R-3m", "property": "phonon spectrum", "method": {"name": "harmonic phonons by finite displacements in r²SCAN+rVV10", "program": "Our DFT code for the forces and phonopy 4.13 for the interpolation, with our own scripts for the force constants and sums", "known_error": "In our tests of r²SCAN on insulators without moments, the highest optical frequency at Γ, without any longitudinal shift, was typically 1.3% from the measured one (91 crystals) and the entropy at 298 K 1.2% (62), with nine in ten within about 6 and 4%, but one soft polar mode was 30% too low."}, "notes": ["The force constants are from frozen waves at 8 distinct wavevectors, on a superlattice that is at least 17 Å across.", "The LO–TO splitting is from Born charges and ε∞ found by perturbation theory in our DFT code with r²SCAN.", "The optical frequencies at Γ are without the shift of the longitudinal modes.", "The sums over the modes are given whether or not the crystal survives to each temperature, and leave out anharmonicity and thermal expansion.", "The sums also lack the part of the 4f electrons that are held in the core.", "An instability between the calculated wavevectors could be missed, as could a weak one to a uniform strain.", "The Debye temperature is that of a Debye spectrum with the same mean frequency, and can lie far from the usual one, which rests on the sound waves.", "The dispersion's lines are in the reciprocal axes of the conventional cell, and run from Γ up to the wave that doubles the primitive cell. A point with * is interpolated, which is least sure for the lowest branches, and can make a real mode imaginary. At ζ = 0 the longitudinal modes have their shift for that direction.", "Wavevectors q are in the reciprocal axes of the conventional cell.", "Our tests of these vibrations against measurement had no crystal with a partly filled 4f shell in the core.", "The values leave out spin–orbit coupling.", "The remaining notes are on the crystal's structure and ground state.", "Er is calculated as trivalent, with its 4f electrons held in the core, so their moment and levels are left out. Its PAW file is pslibrary's, regenerated with an added f projector that was set by agreement with VASP.", "The gap in r²SCAN+rVV10 is typically 20 to 30% too narrow, by our tests.", "With spin–orbit coupling a gap in r²SCAN+rVV10 is usually too narrow, so it needn't be nearer the real one than the gap without.", "The ground state's values with spin–orbit coupling are our DFT code's without it, plus the changes that VASP finds in r²SCAN, since our DFT code can't add it with our PAW files that hold 4f electrons in the core."], "caution": "The crystal's structure or ground state is in some doubt; see the notes after the results.", "values": {"has_imaginary_modes": false, "highest_frequency_cm-1": 174, "optical_frequencies_at_gamma_cm-1": [92, 92, 97, 97, 116, 116, 123, 138, 151], "highest_longitudinal_frequency_at_gamma_cm-1": 174, "frequencies_at_zone_boundary_cm-1": {"q = (0, 0, 3/2)": [30, 30, 45, 76, 76, 103, 107, 107, 115, 115, 162, 170], "q = (0, 1/2, 1)": [49, 50, 71, 93, 96, 102, 105, 122, 122, 136, 139, 143], "q = (1/2, 0, 1/2)": [56, 58, 78, 82, 94, 102, 109, 119, 120, 135, 140, 143]}, "dispersion_cm-1": {"(ζ, 0, 0)": {"ζ = 0": [0, 0, 0, 92, 95, 97, 97, 116, 123, 138, 151, 162], "ζ = 3/8*": [52, 54, 73, 78, 98, 108, 109, 111, 118, 136, 138, 149], "ζ = 3/4": [33, 36, 55, 93, 97, 103, 116, 120, 123, 131, 139, 141], "ζ = 9/8*": [29, 35, 44, 76, 88, 106, 107, 113, 115, 129, 151, 162], "ζ = 3/2": [49, 50, 71, 93, 96, 102, 105, 122, 122, 136, 139, 143]}, "(ζ, ζ, 0)": {"ζ = 0": [0, 0, 0, 92, 95, 97, 97, 116, 123, 138, 151, 162], "ζ = 1/6*": [39, 51, 66, 87, 91, 107, 108, 113, 130, 132, 140, 148], "ζ = 1/4": [50, 60, 68, 99, 101, 102, 113, 116, 128, 131, 136, 140], "ζ = 1/3*": [57, 72, 72, 89, 98, 109, 111, 121, 128, 130, 133, 139], "ζ = 1/2": [49, 50, 71, 93, 96, 102, 105, 122, 122, 136, 139, 143]}, "(0, 0, ζ)": {"ζ = 0": [0, 0, 0, 92, 92, 97, 97, 116, 116, 123, 150, 174], "ζ = 3/8*": [10, 10, 15, 88, 88, 100, 100, 116, 116, 120, 152, 174], "ζ = 3/4*": [20, 20, 30, 83, 83, 104, 104, 113, 116, 116, 156, 172], "ζ = 9/8*": [27, 27, 41, 78, 78, 106, 106, 106, 115, 115, 160, 171], "ζ = 3/2": [30, 30, 45, 76, 76, 103, 107, 107, 115, 115, 162, 170]}}, "density_of_states": {"bin_width_cm-1": 10, "percent_of_modes": [0, 0, 1, 3, 5, 8, 4, 5, 7, 10, 11, 13, 10, 16, 6, 2, 1, 0]}, "mean_frequency_cm-1": 101, "mean_frequency_by_element_cm-1": {"K": 116, "Er": 92, "Te": 99}, "debye_temperature_of_the_mean_frequency_K": 194, "widest_gap_cm-1": 0, "zero_point_energy_meV_per_atom": 18.8, "vibrational_free_energy_meV_per_atom": {"50 K": 18, "100 K": 10, "200 K": -19, "298 K": -60, "600 K": -230, "1000 K": -516}, "vibrational_entropy_J_per_K_mol_atoms": {"50 K": 7.6, "100 K": 19.6, "200 K": 35.2, "298 K": 44.8, "600 K": 62.1, "1000 K": 74.8}, "isochoric_heat_capacity_J_per_K_mol_atoms": {"50 K": 13.1, "100 K": 20.7, "200 K": 23.8, "298 K": 24.4, "600 K": 24.8, "1000 K": 24.9}, "isochoric_specific_heat_at_298_K_J_per_g_K": 0.211, "mean_on_site_force_constant_N_per_m": {"K": 33, "Er": 98, "Te": 80}, "rms_displacement_along_one_axis_at_298_K_Å": {"K": 0.137, "Er": 0.104, "Te": 0.104}, "rms_displacement_along_one_axis_at_0_K_Å": {"K": 0.063, "Er": 0.037, "Te": 0.04}, "rms_displacement_by_axis_at_298_K_Å": {"K": {"c": 0.127, "perpendicular to c": 0.142}, "Er": {"c": 0.112, "perpendicular to c": 0.1}, "Te": {"c": 0.105, "perpendicular to c": 0.103}}}, "structure": {"cell": {"a": 4.42, "c": 24.286}, "sites": [["K", "3a", 0, 0, 0], ["Er", "3b", 0, 0, 0.5], ["Te", "6c", 0, 0, 0.2365]], "relaxed_in": "r²SCAN+rVV10", "starting_structure": "a measured one from the Crystallography Open Database"}, "ground_state": {"method": "r²SCAN+rVV10", "program": "our DFT code", "energy_above_hull_meV_per_atom": 0, "magnetic_order_without_4f_moments": "none"}, "notes_on_the_results": {"notes": ["The zone's boundary is listed only where a wave doubles the cell. The softest mode there has 53% of its kinetic energy on Te and 47% on Er, and moves the atoms mostly perpendicular to c. Er moves furthest.", "The spectrum has no gap wider than 6 cm⁻¹.", "The remaining notes are on the crystal's structure and ground state.", "The ground state's band edges weren't searched for again with spin–orbit coupling, so its gap with that may be too wide."]}, "run_times": {"this_property": ["Our DFT code, r²SCAN+rVV10 single point, 7 runs (4 atoms, 256 k-points): 11 to 28 s each on 4 vCPUs (AMD EPYC), summing to 2.5 min.", "Our DFT code, r²SCAN+rVV10 single point, 27 runs: from 14 s (8 atoms, 128 k-points) to 38 s (16 atoms, 64 k-points) on 16 vCPUs (AMD EPYC), summing to 11 min.", "Our DFT code, r²SCAN DFPT permittivity and Born charges with their ground state (4 atoms, 108 k-points, 864-point k-mesh for the field's response in a reduced basis, 1,176-point k-mesh for the sum of the electric susceptibility): 3.9 min on 4 vCPUs (AMD EPYC).", "phonopy, phonon spectrum and thermal properties from given force constants (4 atoms): 2 s on 4 vCPUs (AMD EPYC).", "phonopy, phonon density of states from given force constants (4 atoms): 2 s on 4 vCPUs (AMD EPYC).", "phonopy, phonon dispersion from given force constants (4 atoms): 2 s on 4 vCPUs (AMD EPYC).", "Together these used 3.5 vCPU-hours."]}}